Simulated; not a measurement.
{"formula": "TaOI2", "space_group": "C2/m", "property": "doping limits", "method": {"name": "r²SCAN+rVV10 supercells of the charged native defects, at one k-point, corrected for their size, and set against HSE06's band edges", "program": "VASP 6.6.1, with our DFT code for the band edges and the permittivity, and pydefect 0.10.1 for the correction", "known_error": "Where two crystals' limits differed by 0.75 eV or more, the one with the lower value had reached the higher measured carrier density in 26 of 26 p-type pairs, mostly against three oxides, and 36 of 47 n-type ones, and in wide gaps the limits can be too hopeful by 0.7 eV or more."}, "notes": ["A limit is the Fermi level at which the first of these native defects costs nothing, and says nothing of whether a dopant dissolves or is shallow. The growth may be as rich in I as the element is at 0 K, and isn't limited by the hot gas.", "The remaining notes are on the crystal's structure and ground state.", "The gap of a halide in r²SCAN+rVV10 is typically 25 to 35% too narrow, by our tests."], "caution": "Some of these results are doubtful; see the notes after them.", "structure": {"cell": {"a": 15.443, "b": 3.864, "c": 7.461, "beta": 105.29}, "sites": [["Ta", "4i", 0.0004, 0, 0.2945], ["O", "4i", 0.5007, 0, 0.2874], ["I", "4i", 0.1263, 0, 0.0679], ["I", "4i", 0.1547, 0, 0.5863]], "relaxed_in": "r²SCAN+rVV10", "starting_structure": "a measured one from the Crystallography Open Database"}, "values": {"host_band_gap_eV": 1.68, "p_type_limit_above_valence_band_eV": 0.16, "n_type_limit_below_conduction_band_eV": -0.89, "growth_for_these_limits": "the best for each doping", "are_only_lower_bounds": true}, "ground_state": {"method": "r²SCAN+rVV10", "program": "our DFT code", "energy_above_hull_meV_per_atom": 0, "magnetic_order": "none"}, "notes_on_the_results": {"notes": ["The limits are from vacancies of Ta, O and I; interstitial Ta, O and I; the antisites Ta on O, Ta on I, O on Ta, O on I, I on Ta and I on O. Net charges are in brackets, with any spin. The elements' usual charges are no guide here, so each is taken with its electrons paired at growing charges of both signs, up to one that is too great for it, and beyond 4 only as far as its ions' full charges lead. Unpaired electrons are tried where one of those states has a level for them. A listed state needn't be the defect's stable one anywhere in the gap, and at a high charge may include carriers that the host traps beside it. A defect that rebuilds its bonds in a way that wasn't calculated may cost less, which would make a limit too hopeful. The supercell has 48 atoms, and its images lie 10.9 Å apart. There, at one mean-value k-point, away from Γ, VASP relaxed 189 defect structures with PBEsol, and then, with r²SCAN+rVV10, each defect's best at each charge that it held. A relaxation stops, often at its first step in the second functional, once it is predicted to gain under 4 meV more in the first or 8 meV in the second, and that gain is counted. One that runs out of steps may have up to 50 meV left. The size correction (after Kumagai and Oba) uses a static permittivity of 6 to 43 by axis.", "Aligned by the mean electrostatic potential, HSE06's valence-band top lies 0.36 eV below r²SCAN+rVV10's, and its conduction-band bottom 0.20 eV above r²SCAN+rVV10's, whose gap is 1.12 eV with the supercell's settings. These values leave out spin–orbit coupling, which narrows the ground state's gap by 0.04 eV. The chemical potentials are bounded by the crystal's competing phases, calculated in our DFT code with r²SCAN+rVV10 at 0 K, and by O₂ at 1000 K and 1 bar, with free energies from CODATA and the NIST-JANAF tables. Any lower form of its own formula is ignored.", "p-type limit: 0.16 eV, counted from the valence-band top into the gap. With the Fermi level there, the I vacancy (4+, spin 1/2) and O on I (3+) cost nothing. By HSE06's edges that is too near the edge to tell whether p-type doping is hindered. This is in the growth that favours p-type doping most, with chemical potentials, counted from the elements at 0 K, of −0.66 eV for Ta, −4.23 eV for O and −0.50 eV for I, in equilibrium with solid TaI₅ from the Materials Project.", "In that growth, with the Fermi level at the valence-band top, the formation energies, in the order in which the donors would pin it, are −0.65 eV for the I vacancy (4+, spin 1/2), −0.48 eV for O on I (3+), −0.28 eV for the I vacancy (3+), −0.15 eV for the O vacancy (4+), −0.05 eV for Ta on I (5+, spin 1/2), 0.55 eV for Ta on I (6+), 0.80 eV for Ta on O (7+), 0.47 eV for interstitial Ta (4+, spin 1/2), 0.48 eV for Ta on I (4+, spin 1), 0.75 eV for Ta on O (6+, spin 1/2), 1.23 eV for Ta on O (8+, spin 1/2), 0.79 eV for interstitial Ta (5+), 0.36 eV for the O vacancy (2+), 0.22 eV for O on I (+), 0.45 eV for the I vacancy (2+, spin 1/2), 0.68 eV for interstitial Ta (3+, spin 1), 1.85 eV for Ta on O (5+), 1.71 eV for Ta on O (4+, spin 1/2), 1.31 eV for Ta on I (3+, spin 1/2), 1.56 eV for interstitial I (3+), 0.54 eV for the I vacancy (+), 2.20 eV for interstitial O (4+), 1.24 eV for interstitial Ta (2+, spin 1/2), 1.87 eV for Ta on O (3+, spin 1), 1.89 eV for I on O (3+), 2.31 eV for Ta on O (2+, spin 1/2), 1.17 eV for the O vacancy (+, spin 1/2), 2.40 eV for Ta on I (2+), 2.48 eV for I on O (2+, spin 1/2), 2.84 eV for interstitial O (2+), 2.37 eV for interstitial I (+), 2.45 eV for interstitial Ta (+, spin 1), 2.67 eV for I on O (+), 3.18 eV for interstitial O (+, spin 1/2), 3.30 eV for Ta on O (+, spin 1), 6.66 eV for I on Ta (2+), 7.03 eV for I on Ta (+, spin 1/2) and 8.83 eV for O on Ta (+). Where a defect costs more at a greater charge, by these energies it never takes that charge with the Fermi level in the gap. For O on Ta (3+) there is only a rough estimate from PBEsol, by which it would pin the Fermi level later. Around the I vacancy (4+, spin 1/2), its 2 nearest Ta (at first 2.77 Å away) move about 0.6 Å outwards.", "n-type limit: −0.89 eV, counted from the conduction-band bottom into the gap, and so inside the band. Only with the Fermi level there would O on I (−) cost nothing. This is in the growth that favours n-type doping most, with chemical potentials, counted from the elements at 0 K, of −0.66 eV for Ta, −4.23 eV for O and −0.50 eV for I, in equilibrium with solid Ta₃I₇ from the Materials Project and solid TaI₅ from the Materials Project.", "In that growth, with the Fermi level at the conduction-band bottom, the formation energies, in the order in which the acceptors would pin it, are 0.89 eV for O on I (−), 3.35 eV for the Ta vacancy (3−), 2.44 eV for interstitial O (2−), 6.26 eV for O on Ta (5−), 6.42 eV for O on Ta (4−, spin 1/2), 2.10 eV for interstitial O (−, spin 1/2), 6.44 eV for O on Ta (3−), 2.43 eV for the I vacancy (−, spin 1), 5.54 eV for I on Ta (2−), 6.53 eV for Ta on I (2−), 3.34 eV for the Ta vacancy (−), 6.91 eV for O on Ta (2−, spin 1/2), 4.06 eV for interstitial I (−), 4.10 eV for I on O (−, spin 1), 5.08 eV for Ta on O (−), 5.93 eV for Ta on I (−, spin 1/2), 6.00 eV for I on Ta (−, spin 1/2) and 7.68 eV for O on Ta (−). Where a defect costs more at a greater charge, by these energies it never takes that charge with the Fermi level in the gap. O on I (−) has 2 Ta at 1.96 Å, where I had 2 Ta at 2.77 Å, and lies 0.9 Å off the site.", "The Ta vacancy (+), the O vacancy (3+), interstitial O (3+), interstitial I (2+), O on I (2+), I on Ta (4+) and I on Ta (3+) are left out, since each doesn't hold that charge here, and takes electrons from the valence band or from distant atoms. The Ta vacancy (5−), the Ta vacancy (2−), the Ta vacancy (4−), the O vacancy (2−), the O vacancy (−), the I vacancy (3−), the I vacancy (2−), interstitial Ta (−), interstitial O (4−), interstitial O (3−), interstitial I (3−), interstitial I (2−), Ta on O (3−), Ta on O (2−), Ta on I (4−), Ta on I (3−), O on Ta (7−), O on Ta (6−), O on I (3−), O on I (2−), I on Ta (4−), I on Ta (3−), I on O (3−) and I on O (2−) are left out, since each doesn't hold that charge here, and gives electrons to the conduction band or to distant atoms. Whether a defect holds a charge was tested only in PBEsol or r²SCAN, so a state that is left out might be held with the Fermi level between r²SCAN's band edge and HSE06's. Both limits lie beyond r²SCAN's own band edges, so such a state could pin the Fermi level sooner. A hole or an electron in a wide orbital that is made of a band's own states is taken to move with that band's edge from r²SCAN to HSE06. The formation energies above include that change, which is 0.73 eV for Ta on I (6+), 0.73 eV for I on Ta (2+), 0.73 eV for I on Ta (+, spin 1/2), 0.40 eV for Ta on I (2−) and 0.20 eV for I on O (−, spin 1). Far inside a band, a charge state that wasn't calculated can form first. So may one that the defect doesn't hold at the band's edge. Such a limit can therefore be too hopeful, by up to about 1 eV.", "A self-trapped hole in the perfect crystal, which isn't counted here, costs nothing with the Fermi level 0.29 eV above the valence-band top, so by this method it pins the Fermi level there first."]}, "run_times": {"this_property": ["Our DFT code, r²SCAN single point (8 atoms, 48 k-points): 9 s on 4 vCPUs (Intel Xeon Platinum 8375C).", "Our DFT code, r²SCAN single point (8 atoms, 200 k-points): 3 s on one H100 GPU.", "Our DFT code, r²SCAN single point with band energies, 4 runs (8 atoms): from 5 s (48 k-points, bands at 10 k-points) to 16 s (48 k-points, bands at 109 k-points) on 4 vCPUs, summing to 38 s.", "Our DFT code, HSE06 single point with band energies (8 atoms, 80 k-points, bands at 4 k-points): 2.5 min on 16 vCPUs (AMD EPYC).", "Our DFT code, r²SCAN DFPT Γ-point phonons, permittivity and Born charges with their ground state (8 atoms, 120 k-points, further k-points of its own for the field's response): 5 s on one H100 GPU.", "pydefect, finite-size charge corrections, 258 runs: 2 to 4 s each on 4 vCPUs, summing to 9.3 min.", "Its runs, timed or not, include those on the perfect crystal, and any on an element, but not those behind its hull of competing phases."]}}